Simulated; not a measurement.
{"step": "N2H4* → NH2NH* + H*", "face": "HfN(100)", "about": "Part of a network of reactions for the thermal atomic layer deposition of HfN on itself. The slab was cut from the crystal at rev-vdW-DF2's lattice (a = 4.529 Å), and is 6.9 Å thick, with its lowest 50% of atoms held and Hf and N outermost. In rev-vdW-DF2 it had the lowest surface energy of 6 endings with the film's own formula, of 6 low-index faces that aren't polar, each in its smallest cell. In rev-vdW-DF2's tests of this slab with Cl, CO and an adatom, a finer k-mesh than the energies' moved an energy of adsorption by up to 0.02 eV (1.1%), a wider cell (where the site was the same) by 0.01 eV (0.6%), and more held layers by 0.07 eV (3.0%), where the percentages are of those energies' mean size. Its low work function can bring the program's warning of density in the vacuum, but 7.5 Å more vacuum moved the energies of NH₃, NH₂ and Br by at most 0.001 eV (0.1% of their binding). Vibrations are taken on a rigid slab, so by the reduced mass the stretch of a bond to one of its N, other than H's, can be a quarter or more too low.", "method": "Plane-wave PAW DFT in our DFT code. rev-vdW-DF2 made the structures and vibrations, from starts that learned potentials proposed, and r²SCAN+rVV10, optB88-vdW and RPBE are single points on those structures. optB88-vdW is close kin to rev-vdW-DF2, so their agreement shows little, and RPBE has no dispersion, so it binds large fragments too weakly. A star marks what is adsorbed. Each fragment is alone in its cell on a clean face, where a film that grows is crowded and rough. Energies are electronic, with no zero-point energy unless they say so. The slab is Hf40N40, with its lowest 40 atoms held, in a cell of 1.03 nm² by 25 Å, with a dipole correction. Its k-mesh is 2×2 shifted for structures and 3×3 for energies, which are extrapolated from a Gaussian smearing of 0.2 eV. Each energy had a search for lower electronic states. rev-vdW-DF2's also tested for a magnet, and the other methods have spin only where it found one. Wavenumbers are with the slab held still, so by the reduced mass the stretch of a bond to one of its atoms is too low, by up to about half where that atom is much the lighter. Reactants and products are each at their lowest found, and apart, from runs that aren't among those timed here. Free molecules and solids were relaxed in rev-vdW-DF2 too, in cells and meshes of their own, and each method has one cutoff for them and the slab. Atoms count as bonded within 1.22 times the sum of their covalent radii plus 0.1 Å, and hollows of different stacking aren't told apart.", "search": "The learned potential PET-MAD began 18 scans and 40 guesses with the bonds half made, and refined the lowest, which it also tried at 24 other places. Another learned potential climbed from 32 copies of the lowest tops. DFT tried 1 of the lowest paths, and a lower one may exist. Moves between sites and conformers are taken to be faster than the step. One calculator jumped between all these structures, which is the likely cause of any warning on its trajectory's energy.", "known_errors": ["Against 15 barriers of small molecules on Ru, Rh, Ir and NiAl, derived from measurements (three are those of functionals that match molecular beams, one of them RPBE), the mean absolute error was 0.41 eV (46% of the mean size) in rev-vdW-DF2, 0.50 (55%) in r²SCAN+rVV10, 0.35 (39%) in optB88-vdW and 0.16 (18%) in RPBE. On average rev-vdW-DF2 put the 7 from the gas 0.56 eV (77%) too low, the 5 splittings on the surface 0.29 eV (31%) too low and the 3 recombinations 0.28 eV (22%) too high. In rev-vdW-DF2, 29 differences between them of over 0.2 eV (0.87 on average) were 58% off, and 86% had the right sign. So rev-vdW-DF2 missed our pass mark (0.2 eV and 25%, with differences under 50% off and 85% right in sign). RPBE met it. Trends between faces are barely tested. No measured case had a halogen, a precursor or a large ligand, or was on Mo or a silicide.", "A random 162 steps were searched again on PET-MAD alone, about three times as hard and from another seed. In rev-vdW-DF2 its top was over 0.1 eV lower (about 14% of a typical barrier) in 24, and that much higher in 11. Only 10 of the lower ones were converged saddles that lead to the products, and those were at most 0.5 eV lower.", "As a test of the program alone, VASP made r²SCAN+rVV10 single points on the same structures for 1099 steps of smaller fragments without spin. Its barriers differed from our DFT code's by a mean 0.004 eV (0.6% of their mean size), and by at most 0.03."], "outcome": "The top is a saddle that was converged on DFT's forces, with a negative curvature along its mode. DFT relaxations from its two sides gave the structures before and after it. Those could stop at 0.05 eV/Å, so either may be a shelf and no true minimum.", "top_above_the_reactants_eV": {"rev-vdW-DF2": 0.67, "r²SCAN+rVV10": 0.65, "optB88-vdW": 0.71, "RPBE": 0.72, "range": "0.07 eV, 10% of their mean size (0.06 eV without RPBE)"}, "top_above_the_free_molecule_eV": {"rev-vdW-DF2": -0.77, "r²SCAN+rVV10": -0.95, "optB88-vdW": -0.79, "RPBE": 0.1, "range": "1.05 eV, 161% of their mean size (0.18 eV without RPBE)", "signs": "differ, but only by RPBE's"}, "reaction_energy_eV": {"rev-vdW-DF2": -0.71, "r²SCAN+rVV10": -1.02, "optB88-vdW": -0.89, "RPBE": -0.9, "range": "0.31 eV, 35% of their mean size (0.31 eV without RPBE)", "signs": "agree"}, "rates": {"about": "By transition-state theory, at kT/h over the highest in free energy of the top and the two sides, with no tunnelling, diffusion or count of equivalent paths. Where two fragments meet, a constant is per site, and is to be multiplied by both coverages. The adsorbate's atoms vibrate harmonically on a rigid slab, with imaginary modes and those under 50 cm⁻¹ raised to that, which understates the entropy of what is loosely bound.", "°C": [200, 300, 400], "forward": {"rev-vdW-DF2_zero_point_change_to_the_top_eV": -0.16, "rev-vdW-DF2_prefactor_over_the_top_at_300_°C_per_s": "3.2e+12", "log10_rate_constant_per_s": {"rev-vdW-DF2": [7.0, 8.0, 8.7], "r²SCAN+rVV10": [7.3, 8.2, 8.9], "optB88-vdW": [6.6, 7.7, 8.4], "RPBE": [6.5, 7.6, 8.4], "range": [0.8, 0.6, 0.5], "range_without_RPBE": [0.7, 0.5, 0.5]}}, "backward": {"rev-vdW-DF2_zero_point_change_to_the_top_eV": 0.05, "rev-vdW-DF2_prefactor_over_the_top_at_300_°C_per_s": "1.4e+12", "log10_rate_constant_per_s": {"rev-vdW-DF2": [-3.1, -0.5, 1.4], "r²SCAN+rVV10": [-6.1, -3.0, -0.8], "optB88-vdW": [-5.4, -2.4, -0.3], "RPBE": [-5.6, -2.5, -0.4], "range": [3.0, 2.5, 2.2], "range_without_RPBE": [3.0, 2.5, 2.2]}}, "from_the_gas": {"about": "Of an ideal gas that is trapped at every collision, and then either leaves or takes this step, on 15 sites a nm².", "collisions_per_site_and_s_at_10_Pa": [14000.0, 13000.0, 12000.0], "log10_chance_per_collision": {"rev-vdW-DF2": [0.0, 0.0, 0.0], "r²SCAN+rVV10": [0.0, 0.0, 0.0], "optB88-vdW": [0.0, 0.0, 0.0], "RPBE": [-4.9, -4.7, -4.6], "range": [4.9, 4.7, 4.6], "range_without_RPBE": [0.0, 0.0, 0.0]}}}, "in_rev-vdW-DF2": {"apart": {"N2H4*": "N to 1 Hf (×2)", "H*": "H to 1 Hf", "NH2NH*": "N to 1 Hf (×2)"}, "along_the_path": {"before": {"eV_against_the_top_on_the_structures_mesh": -0.68, "parting_N1–H3_Å": 1.03, "bonded": "N to 1 Hf (×2)"}, "top": {"eV_against_the_top_on_the_structures_mesh": 0.0, "parting_N1–H3_Å": 1.39, "bonded": "N to 1 Hf (×2); H to 1 Hf and 1 N"}, "after": {"eV_against_the_top_on_the_structures_mesh": -0.08, "parting_N1–H3_Å": 1.77, "bonded": "N to 1 Hf (×2); H to 1 Hf and 1 N"}}, "at_the_top": {"bonds_to_the_slab_Å": {"N1–Hf(s)": [2.34], "H3–N(s)": [1.22], "H3–Hf(s)": [2.27], "N4–Hf(s)": [2.45]}, "own_bonds_Å": {"N1–H2": 1.02, "N1–N4": 1.46, "N4–H5": 1.03, "N4–H6": 1.03}, "bader_charge_e": -0.18, "bader_charges_e": {"N1": -0.87, "H2": 0.33, "H3": 0.44, "N4": -0.75, "H5": 0.34, "H6": 0.34}, "work_function_eV": {"clean": 2.87, "with_it": 2.47}, "d_band_centre_of_the_bonded_atoms_when_clean_eV": 1.44, "largest_move_of_a_slab_atom_Å": 0.13, "wavenumbers_cm-1": "937i 158 170 294 319 489 543 633 897 1084 1197 1285 1326 1381 1561 3233 3333 3352", "structure_Å": "N1 0.00 0.00 2.03; H2 0.26 -0.38 2.94; H3 0.81 0.63 1.10; N4 -0.91 1.13 2.18; H5 -0.58 1.75 2.93; H6 -1.85 0.79 2.45; Hf(s) -0.14 -1.08 -0.04; N(s) 0.99 1.06 -0.03; Hf(s) -1.14 2.05 -0.07"}}, "notes": ["No barrier was sought between the gas and its adsorbed state."], "run_times": ["a search for a fragment's poses with the learned potential PET-MAD (86 atoms): 114 s on 16 vCPUs (Intel Xeon).", "a search for a step's saddles with the learned potential PET-MAD (86 atoms): 530 s on 16 vCPUs (AMD EPYC).", "rev-vdW-DF2 search for a saddle and its ends in our DFT code, with the learned potential PET-MAD choosing the steps (86 atoms): 886 s on 16 vCPUs (Intel Xeon).", "rev-vdW-DF2 relaxation of a slab in our DFT code (80 atoms): 41 s on 16 vCPUs (AMD EPYC).", "rev-vdW-DF2 single point on a slab in our DFT code, with a search for lower electronic states, 3 runs (80 to 86 atoms): 50 to 1,265 s each on 16 vCPUs (AMD EPYC, Intel Xeon).", "r²SCAN+rVV10 single point on a slab in our DFT code, with a search for lower electronic states, 2 runs (80 to 86 atoms): 185 to 472 s each on 16 vCPUs (AMD EPYC, Intel Xeon).", "optB88-vdW single point on a slab in our DFT code, with a search for lower electronic states, 2 runs (80 to 86 atoms): 68 to 221 s each on 16 vCPUs (AMD EPYC, Intel Xeon).", "RPBE single point on a slab in our DFT code, with a search for lower electronic states, 2 runs (80 to 86 atoms): 60 to 156 s each on 16 vCPUs (AMD EPYC, Intel Xeon).", "searches for saddles and their ends with a learned potential, and not DFT (86 atoms): 16 s on one shared H100.", "rev-vdW-DF2 force constants of an adsorbate by finite differences in our DFT code (86 atoms): 1,642 s on 16 vCPUs (AMD EPYC)."]}